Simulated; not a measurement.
{"formula": "Sr2Co(PO4)2", "space_group": "P2_1/c", "property": "electric field gradients and quadrupole couplings", "method": {"name": "r²SCAN+U (U = 2.3 eV on Co)", "program": "dft", "known_error": "In our tests on 74 crystals, none a known magnet or with a U, 83 quadrupole couplings lay typically 10% from the measured ones, but small ones can be far off, and in four salts with nearly degenerate d orbitals Fe's Mössbauer splittings were mostly 1.6 to 3 times too large."}, "notes": ["The gradients are for atoms at rest. Vzz is the tensor's principal value of largest size. A coupling is the size of eQVzz/h, for the isotope's tabulated quadrupole moment Q (Stone, IAEA, INDC(NDS)-0833, 2021). A site's number counts its element's sites in the structure's order.", "The gradients are those of the magnetic state, whose order, uneven filling of the orbitals or slight distortion can give a site a gradient or an asymmetry that the structure's symmetry forbids. Where it makes a site's atoms differ, the largest is given. An NQR line leaves out the hyperfine field of that order, which would split it.", "The remaining notes are on the crystal's structure and ground state.", "In our tests on oxides, the gap in r²SCAN with a U missed measured ones by 0.5 eV on average, and was about as often too wide as too narrow.", "r²SCAN+U can choose the wrong magnetic order, or give one to a crystal that really has none."], "caution": "Some of these results are doubtful; see the notes after them.", "values": {"sites": {"Sr1": {"Vzz_1e21_V_per_m2": -2.43, "asymmetry": 0.9, "isotope": "87Sr", "quadrupole_coupling_size_MHz": 17.9, "highest_NQR_line_MHz": 2.78}, "Sr2": {"Vzz_1e21_V_per_m2": -4.9, "asymmetry": 0.37, "isotope": "87Sr", "quadrupole_coupling_size_MHz": 36.2, "highest_NQR_line_MHz": 5.96}, "Sr3": {"Vzz_1e21_V_per_m2": 5.52, "asymmetry": 0.43, "isotope": "87Sr", "quadrupole_coupling_size_MHz": 40.7, "highest_NQR_line_MHz": 6.69}, "Co1": {"Vzz_1e21_V_per_m2": -9.35, "asymmetry": 0.13, "Vzz_axis": "at 36° to its shortest bond (to O)", "isotope": "59Co", "quadrupole_coupling_size_MHz": 95.0, "highest_NQR_line_MHz": 20.3}, "Co2": {"Vzz_1e21_V_per_m2": 8.9, "asymmetry": 0.31, "Vzz_axis": "at 50° to its shortest bond (to O)", "isotope": "59Co", "quadrupole_coupling_size_MHz": 90.4, "highest_NQR_line_MHz": 19.2}, "P1": {"Vzz_1e21_V_per_m2": 2.31, "asymmetry": 0.77}, "P2": {"Vzz_1e21_V_per_m2": -1.25, "asymmetry": 0.66}, "P3": {"Vzz_1e21_V_per_m2": -1.56, "asymmetry": 0.78}, "O1": {"Vzz_1e21_V_per_m2": 7.71, "asymmetry": 0.55, "isotope": "17O", "quadrupole_coupling_size_MHz": 4.77, "highest_NQR_line_MHz": 1.36}, "O2": {"Vzz_1e21_V_per_m2": 7.51, "asymmetry": 0.42, "isotope": "17O", "quadrupole_coupling_size_MHz": 4.65, "highest_NQR_line_MHz": 1.35}, "O3": {"Vzz_1e21_V_per_m2": 7.58, "asymmetry": 0.08, "isotope": "17O", "quadrupole_coupling_size_MHz": 4.69, "highest_NQR_line_MHz": 1.41}, "O4": {"Vzz_1e21_V_per_m2": 8.49, "asymmetry": 0.18, "isotope": "17O", "quadrupole_coupling_size_MHz": 5.26, "highest_NQR_line_MHz": 1.57}, "O5": {"Vzz_1e21_V_per_m2": 8.51, "asymmetry": 0.12, "isotope": "17O", "quadrupole_coupling_size_MHz": 5.27, "highest_NQR_line_MHz": 1.58}, "O6": {"Vzz_1e21_V_per_m2": 7.88, "asymmetry": 0.12, "isotope": "17O", "quadrupole_coupling_size_MHz": 4.88, "highest_NQR_line_MHz": 1.46}, "O7": {"Vzz_1e21_V_per_m2": 9.13, "asymmetry": 0.28, "isotope": "17O", "quadrupole_coupling_size_MHz": 5.65, "highest_NQR_line_MHz": 1.67}, "O8": {"Vzz_1e21_V_per_m2": 8.96, "asymmetry": 0.15, "isotope": "17O", "quadrupole_coupling_size_MHz": 5.55, "highest_NQR_line_MHz": 1.66}, "O9": {"Vzz_1e21_V_per_m2": 7.67, "asymmetry": 0.39, "isotope": "17O", "quadrupole_coupling_size_MHz": 4.75, "highest_NQR_line_MHz": 1.38}, "O10": {"Vzz_1e21_V_per_m2": 7.56, "asymmetry": 0.4, "isotope": "17O", "quadrupole_coupling_size_MHz": 4.68, "highest_NQR_line_MHz": 1.36}, "O11": {"Vzz_1e21_V_per_m2": 7.84, "asymmetry": 0.09, "isotope": "17O", "quadrupole_coupling_size_MHz": 4.85, "highest_NQR_line_MHz": 1.45}, "O12": {"Vzz_1e21_V_per_m2": 8.78, "asymmetry": 0.13, "isotope": "17O", "quadrupole_coupling_size_MHz": 5.43, "highest_NQR_line_MHz": 1.62}}}, "structure": {"cell": {"a": 11.716, "b": 10.018, "c": 9.068, "beta": 97.35}, "sites": [["Sr", "4e", 0.1515, 0.1497, 0.6677], ["Sr", "4e", 0.1896, 0.728, 0.3376], ["Sr", "4e", 0.4946, 0.6139, 0.6965], ["Co", "2a", 0, 0, 0], ["Co", "4e", 0.3239, 0.1092, 0.3734], ["P", "4e", 0.0417, 0.0699, 0.2928], ["P", "4e", 0.2868, 0.0729, 0.9903], ["P", "4e", 0.3737, 0.6032, 0.0645], ["O", "4e", 0.0207, 0.1549, 0.1452], ["O", "4e", 0.0576, 0.575, 0.7393], ["O", "4e", 0.0657, 0.5843, 0.1296], ["O", "4e", 0.1485, 0.124, 0.3898], ["O", "4e", 0.165, 0.0199, 0.9318], ["O", "4e", 0.2951, 0.7106, 0.1154], ["O", "4e", 0.2918, 0.1281, 0.1478], ["O", "4e", 0.3161, 0.1864, 0.8848], ["O", "4e", 0.3412, 0.0414, 0.6041], ["O", "4e", 0.3605, 0.6043, 0.8913], ["O", "4e", 0.3735, 0.5389, 0.4723], ["O", "4e", 0.5022, 0.132, 0.3637]], "relaxed_in": "r²SCAN+U (U = 2.3 eV on Co)", "starting_structure": "a measured one from the Crystallography Open Database"}, "ground_state": {"method": "r²SCAN+U", "program": "dft", "energy_above_hull_meV_per_atom": 0, "magnetic_order": "ferrimagnetic", "kind_of_order_is_decided_in_this_method": false}, "notes_on_the_results": {"notes": ["By Löwdin's projections, Co1's d orbitals hold 7.22 electrons, and dxy + dx²−y² − (dxz + dyz)/2 − dz² is −0.26, with z along the axis of Vzz; Co2's d orbitals hold 7.21 electrons, and dxy + dx²−y² − (dxz + dyz)/2 − dz² is +0.29, with z along the axis of Vzz. These counts move charge from anions to cations, so they compare only between sites with like neighbours, and to about 0.03 electron. A positive imbalance makes Vzz more positive, but uneven p orbitals, which aren't counted, often outweigh it.", "Where the asymmetry is near 1, Vzz's sign and axis say little.", "The remaining notes are on the crystal's structure and ground state.", "The magnetic order is undecided, since the lowest states are too close to rank with confidence.", "The electrons with a U may settle in several states, and this is the lowest that a search found in this cell."]}, "run_times": {"this_property": ["r²SCAN+U single point with electric field gradients (78 atoms, 40 k-points, spin-polarised): 9.0 min on 16 vCPUs (AMD EPYC).", "r²SCAN+U single point (78 atoms, 40 k-points, spin-polarised): 12 min on 16 vCPUs (AMD EPYC).", "Together these used 5.5 vCPU-hours."]}}